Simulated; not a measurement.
{"formula": "TlPdPS4", "space_group": "I4/mcm", "property": "spin–orbit splittings at the band edges", "method": {"name": "r²SCAN with spin–orbit coupling", "program": "dft", "known_error": "In our tests on 11 semiconductors with no atom heavier than tellurium, r²SCAN's split-off energies were typically 5% under the measured ones (in Carrier and Wei, arXiv:cond-mat/0403409), while its gaps are usually too narrow, and its spin splittings have had only one test against measurement (Sakano et al., arXiv:1205.3005)."}, "notes": ["The bands, and so the gap, were made self-consistent with spin–orbit coupling, with no atom moved.", "The crystal has an inversion, which with time reversal keeps every level twofold, so no band's spins are split.", "Coordinates of k are in the reciprocal axes of the conventional cell.", "The remaining notes are on the crystal's structure and ground state.", "The gap in r²SCAN+rVV10 is typically 20 to 30% too narrow, by our tests."], "values": {"r²SCAN_gap_without_the_coupling_eV": 1.26, "r²SCAN_gap_with_the_coupling_eV": 1.23, "valence_top_at": "zone-boundary point k = (0, 0, 1)", "conduction_bottom_at": "Γ", "valence_spin_splitting_meV": 0, "valence_spin_splitting_coefficient_α_eV_Å": 0, "conduction_spin_splitting_meV": 0, "conduction_spin_splitting_coefficient_α_eV_Å": 0}, "structure": {"cell": {"a": 7.792, "c": 12.306}, "sites": [["Tl", "4a", 0, 0, 0.25], ["Pd", "4d", 0, 0.5, 0], ["P", "4b", 0, 0.5, 0.25], ["S", "16l", 0.1413, 0.6413, 0.141]], "relaxed_in": "r²SCAN+rVV10", "starting_structure": "a calculated one, made by putting other elements into a structure from the Materials Project or the Crystallography Open Database and relaxing it with the learned potential PET-OMat"}, "ground_state": {"method": "r²SCAN+rVV10", "program": "dft", "energy_above_hull_meV_per_atom": 11, "magnetic_order": "none"}, "notes_on_the_results": {"notes": ["Without the coupling, neither edge is a threefold level that lies clear of the other bands, so no split-off energy is given."]}, "run_times": {"this_property": ["r²SCAN single point, 2 runs (14 atoms): 7 s (3×3×3 k-mesh) and 19 s (5×5×5 k-mesh) on 4 vCPUs (Intel Xeon).", "r²SCAN single point with band energies, 2 runs (14 atoms, 3×3×3 k-mesh): 7 s (bands at 11 k-points) and 12 s (bands at 29 k-points) on 4 vCPUs.", "r²SCAN+SOC single point with band energies (14 atoms, 3×3×3 k-mesh, with a search for the band edges over many further k-points): 5 s on 16 vCPUs (AMD EPYC).", "Together these used 4.3 vCPU-minutes."]}}